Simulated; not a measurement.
{"formula": "Mg2Ir3In", "space_group": "Cmmm", "property": "relaxed structure and formation energy", "method": {"name": "r²SCAN", "program": "our DFT code", "known_error": "On alloys and other crystals with few anions or none in our tests, it missed measured formation enthalpies by 0.05 eV per atom and volumes by 1.5% on average. Its competing phases and elements may have used any of our builds. Put on one zero, their energies agreed within 0.13 meV per atom in nine of ten, but about one magnetic run in fifty ended in another state."}, "notes": ["A learned potential took the relaxation's first steps, and DFT finished it. No distortion of lower symmetry was looked for, except any that an order of spins or orbitals brings, so the crystal may be unstable against one.", "The values with spin–orbit coupling rest on a further run, with no atom moved. All the others leave it out. In our tests on six compounds, our DFT code and VASP differed by 0.01 eV per atom on average in the coupling's effect on the formation energy.", "The hull is built from a list of measured and predicted phases of these elements, in the same method. Most of those were relaxed by a learned potential and then loosely by DFT, which in a few left the potential's cell as it was.", "In our tests the cohesive energies of 22 transition metals missed by 0.4 eV per atom on average, and a compound carries its elements' errors in proportion.", "The states at the Fermi level are averaged over about 0.1 eV.", "A label such as Ir1 counts that element's sites, in the structure's order.", "The formation energy is relative to hcp Mg, fcc Ir and tetragonal In.", "Our list of phases has no other structure of this formula, so none was compared."], "values": {"formation_energy_eV_per_atom": -0.311, "energy_above_hull_meV_per_atom": 63, "cohesive_energy_eV_per_atom": 4.84, "band_gap_eV": 0.0, "states_at_fermi_level_per_eV_per_atom": 0.33, "unenhanced_sommerfeld_coefficient_mJ_per_K2_per_mol_of_atoms": 0.77, "density_g_per_cm3": 13.27, "volume_Å3_per_atom": 15.43, "magnetic_order": "none", "formation_energy_with_spin_orbit_eV_per_atom": -0.285, "band_gap_with_spin_orbit_eV": 0.0, "states_at_fermi_level_with_spin_orbit_per_eV_per_atom": 0.45, "dimensions_of_bonding": 3, "is_polar": false, "nearest_neighbours_Å": {"Mg–Ir": 2.68, "Ir–In": 2.72}, "neighbours": {"Mg": "8 Ir (2 at 2.68, 4 at 2.72 and 2 at 2.73 Å), 4 Mg (2 at 3.11 and 2 at 3.15 Å) and 2 In at 3.14 Å", "Ir1": "4 In at 2.72 Å, 4 Mg at 2.73 Å and 6 Ir at 3.15 Å", "Ir2": "6 Mg (2 at 2.68 and 4 at 2.72 Å), 2 In at 2.75 Å and 6 Ir (2 at 3.08 and 4 at 3.15 Å)", "In": "8 Ir (4 at 2.72 and 4 at 2.75 Å), 4 Mg at 3.14 Å and 2 In at 3.15 Å"}, "lowest_mixture_of_other_formulas": [{"formula": "Mg2Ir3", "space_group": "C2/m", "share_of_atoms": 0.625, "formation_energy_eV_per_atom": -0.377, "structure_is_from": "the Materials Project"}, {"formula": "MgIrIn", "space_group": "P4_2/mmc", "share_of_atoms": 0.25, "formation_energy_eV_per_atom": -0.412, "structure_is_by_analogy": true}, {"formula": "IrIn2", "space_group": "Fm-3m", "share_of_atoms": 0.125, "formation_energy_eV_per_atom": -0.282, "structure_is_from": "Alexandria"}], "energy_above_that_mixture_meV_per_atom": 63}, "structure": {"cell": {"a": 4.423, "b": 13.271, "c": 3.155}, "sites": [["Mg", "4i", 0, 0.3323, 0], ["Ir", "2c", 0.5, 0, 0.5], ["Ir", "4j", 0, 0.1693, 0.5], ["In", "2a", 0, 0, 0]], "relaxed_in": "r²SCAN", "before_relaxation": {"source": "a calculated one from the Alexandria database", "space_group": "Cmmm", "cell": {"a": 4.447, "b": 13.338, "c": 3.21}, "sites": [["Mg", "4i", 0, 0.3326, 0], ["Ir", "2c", 0.5, 0, 0.5], ["Ir", "4j", 0, 0.1698, 0.5], ["In", "2a", 0, 0, 0]]}}, "notes_on_the_results": {"notes": ["No lower state came from starting with parallel spins."]}, "run_times": {"relaxation_and_ground_state": ["The learned potential PET-MAD, first guess at the structure, which DFT may not use (6 atoms): 12 s on 4 vCPUs (AMD EPYC).", "Our DFT code, r²SCAN single point, 5 runs (6 atoms): from 7 s (336 k-points, light settings) to 15 s (972 k-points) on 4 vCPUs (AMD EPYC), summing to 50 s.", "Our DFT code, r²SCAN relaxation (6 atoms, 384 k-points, 5 steps): 11 s on 4 vCPUs (AMD EPYC).", "Our DFT code, r²SCAN relaxation (6 atoms, 972 k-points, 4 steps): 9 s on 16 vCPUs (AMD EPYC).", "Our DFT code, r²SCAN single point with band energies (6 atoms, 486 k-points, bands at 382 k-points): 7 s on 16 vCPUs (AMD EPYC).", "Our DFT code, r²SCAN single point with density of states (6 atoms, 243 k-points, 1,944-point k-mesh for the density of states): 10 s on 4 vCPUs (AMD EPYC).", "Our DFT code, r²SCAN+SOC single point with density of states (6 atoms, 243 k-points, 1,944-point k-mesh for the density of states): 10 s on 16 vCPUs (AMD EPYC).", "Together these used 12 vCPU-minutes."]}}